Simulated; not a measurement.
{"formula": "C7H8Br2Pd", "space_group": "Pnma", "property": "Bader charges", "method": {"name": "r²SCAN+rVV10, with Bader's analysis of the density", "program": "our DFT code", "known_error": "In our tests on over 100 crystals, our DFT code's and VASP's mean charges of an element differed by 0.01 e in the median, and by about 0.3 e at most, in perchlorates, where our DFT code's match a calculation with all the electrons."}, "notes": ["Sites are numbered by element in the order of the structure's list, and are given only where an element's atoms differ by 0.05 e or more.", "A Bader charge is not an oxidation state: in a salt it's usually smaller, and in an alloy it also counts how the atoms share the space.", "Our own script averages the atoms' charges, and gives any maximum of the density on a bond between two like atoms of a non-metal or metalloid to those atoms.", "The remaining notes are on the crystal's structure and ground state.", "In a crystal of molecules, the gap in r²SCAN+rVV10 was typically 35 to 45% narrower than by G₀W₀ in our tests."], "structure": {"cell": {"a": 12.661, "b": 7.295, "c": 8.892}, "sites": [["Pd", "4c", 0.0672, 0.25, 0.0858], ["C", "4c", 0.1035, 0.25, 0.4873], ["C", "8d", 0.0102, 0.6545, 0.7104], ["C", "8d", 0.0917, 0.0952, 0.3703], ["C", "8d", 0.1758, 0.1547, 0.2559], ["H", "4c", 0.0416, 0.25, 0.5731], ["H", "4c", 0.1812, 0.25, 0.5406], ["H", "8d", 0.0731, 0.5629, 0.7451], ["H", "8d", 0.0965, 0.5466, 0.4062], ["H", "8d", 0.232, 0.0631, 0.2038], ["Br", "4c", 0.1946, 0.25, 0.8789], ["Br", "4c", 0.4128, 0.25, 0.5815]], "relaxed_in": "r²SCAN+rVV10", "starting_structure": "a measured one from the Crystallography Open Database"}, "values": {"mean_charges_e": {"Pd": 0.57, "C": -0.05, "H": 0.1, "Br": -0.49}, "charges_of_unlike_sites_e": {"C1": -0.01, "C2": -0.12, "C3": 0.04, "C4": -0.09, "H1": 0.03, "H2": 0.06, "H3": 0.14, "H4": 0.07, "H5": 0.13}, "mean_basin_volumes_Å3": {"Pd": 16.9, "C": 9.2, "H": 6.3, "Br": 36.8}}, "ground_state": {"method": "r²SCAN+rVV10", "program": "our DFT code", "energy_above_hull_meV_per_atom": 177, "magnetic_order": "none"}, "run_times": {"this_property": ["Our DFT code, r²SCAN+rVV10 single point with Bader charges (72 atoms, 48 k-points): 83 s on 16 vCPUs (Intel Xeon)."]}}